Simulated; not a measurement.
{"formula": "Y2Ni3Ga", "space_group": "P6_3/mmc", "property": "relaxed structure and formation energy", "method": {"name": "r²SCAN", "program": "dft", "known_error": "On alloys and other crystals with few anions or none in our tests, it missed measured formation enthalpies by 0.05 eV per atom and volumes by 1.5% on average. Its competing phases and elements may have used any of our builds. Put on one zero, their energies agreed within 0.13 meV per atom in nine of ten, but about one magnetic run in fifty ended in another state."}, "notes": ["A learned potential took the relaxation's first steps, and DFT finished it. No distortion of lower symmetry was looked for, except any that an order of spins or orbitals brings, so the crystal may be unstable against one.", "The hull is built from a list of measured and predicted phases of these elements, in the same method. Most of those were relaxed by a learned potential and then loosely by DFT, which in a few left the potential's cell as it was.", "In our tests the cohesive energies of 22 transition metals missed by 0.4 eV per atom on average, and a compound carries its elements' errors in proportion.", "The states at the Fermi level are averaged over about 0.1 eV.", "The formation energy is relative to hcp Y (ferromagnetic in r²SCAN, unlike the real metal; the moments lower that metal by about 40 meV per Y atom), ferromagnetic fcc Ni and α-Ga.", "Our list of phases has no other structure of this formula, so none was compared."], "structure": {"cell": {"a": 5.224, "c": 8.12}, "sites": [["Y", "4f", "1/3", "2/3", 0.0604], ["Ni", "6h", 0.8323, 0.6646, 0.25], ["Ga", "2a", 0, 0, 0]], "relaxed_in": "r²SCAN", "before_relaxation": {"source": "a calculated one from the Alexandria database", "space_group": "P6_3/mmc", "cell": {"a": 5.261, "c": 8.22}, "sites": [["Y", "4f", "1/3", "2/3", 0.059], ["Ni", "6h", 0.832, 0.664, 0.25], ["Ga", "2a", 0, 0, 0]]}}, "values": {"formation_energy_eV_per_atom": -0.483, "energy_above_hull_meV_per_atom": 34, "cohesive_energy_eV_per_atom": 4.66, "band_gap_eV": 0.0, "states_at_fermi_level_per_eV_per_atom": 0.69, "unenhanced_sommerfeld_coefficient_mJ_per_K2_per_mol_of_atoms": 1.63, "density_g_per_cm3": 7.33, "volume_Å3_per_atom": 15.99, "magnetic_order": "none", "dimensions_of_bonding": 3, "is_polar": false, "nearest_neighbours_Å": {"Ni–Ga": 2.53, "Y–Ni": 2.93}, "neighbours": {"Y": "9 Ni (3 at 2.93 and 6 at 3.03 Å), 3 Ga at 3.06 Å and 4 Y (1 at 3.08 and 3 at 3.17 Å)", "Ni": "2 Ga at 2.53 Å, 4 Ni (2 at 2.60 and 2 at 2.63 Å) and 6 Y (2 at 2.93 and 4 at 3.03 Å) [icosahedron]", "Ga": "6 Ni at 2.53 Å and 6 Y at 3.06 Å [icosahedron]"}, "lowest_mixture_of_other_formulas": [{"formula": "Y3Ni6Ga2", "space_group": "Im-3m", "share_of_atoms": 0.444, "formation_energy_eV_per_atom": -0.524, "structure_is_from": "the Materials Project"}, {"formula": "Y2Ni2Ga", "space_group": "Immm", "share_of_atoms": 0.43, "formation_energy_eV_per_atom": -0.554, "structure_is_from": "the Materials Project"}, {"formula": "Y15Ni32", "space_group": "F-43m", "share_of_atoms": 0.126, "formation_energy_eV_per_atom": -0.371, "structure_is_from": "the Materials Project"}], "energy_above_that_mixture_meV_per_atom": 34}, "notes_on_the_results": {"notes": ["The relaxed crystal is itself among the listed phases, one from Alexandria.", "No lower state came from starting with parallel or opposed spins."]}, "run_times": {"relaxation_and_ground_state": ["The learned potential PET-OMat, first guess at the structure, which DFT may not use (12 atoms): 9 s on 4 vCPUs (AMD EPYC).", "r²SCAN single point, 8 runs (12 atoms): from 16 s (245 k-points, light settings) to 54 s (245 k-points, spin-polarised, light settings) on 4 vCPUs (Intel Xeon), summing to 3.9 min.", "r²SCAN single point, 5 runs (spin-polarised, light settings): from 12 s (12 atoms, 245 k-points) to 36 s (24 atoms, 120 k-points) on 16 vCPUs, summing to 1.7 min.", "r²SCAN relaxation, 2 runs (12 atoms): 7 s (245 k-points, 6 steps) and 15 s (600 k-points, 4 steps) on 16 vCPUs.", "r²SCAN single point with band energies (12 atoms, 320 k-points, bands at 125 k-points): 7 s on 16 vCPUs (AMD EPYC).", "Together these used 51 vCPU-minutes."]}}